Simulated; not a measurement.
{"formula": "Cu7Ag", "space_group": "C2/m", "property": "electric field gradients and quadrupole couplings", "method": {"name": "r²SCAN", "program": "dft", "known_error": "In our tests on 74 crystals, 83 quadrupole couplings of various elements lay typically 10% from the measured ones, and within 25% four times in five, though small ones can be far off."}, "caution": "Some of these results are doubtful; see the notes after them.", "values": {"sites": null}, "structure": {"cell": {"a": 8.546, "b": 2.62, "c": 8.907, "beta": 101.45}, "sites": [["Cu", "2a", 0, 0, 0], ["Cu", "4i", 0.2406, 0, 0.3613], ["Cu", "4i", 0.2537, 0, 0.8799], ["Cu", "4i", 0.4933, 0, 0.2355], ["Ag", "2c", 0, 0, 0.5]], "relaxed_in": "r²SCAN", "starting_structure": "a calculated one from the Open Quantum Materials Database"}, "ground_state": {"method": "r²SCAN", "program": "dft", "energy_above_hull_meV_per_atom": 57, "magnetic_order": "none"}, "notes_on_the_results": {"notes": ["The gradients are for atoms at rest. Vzz is the tensor's principal value of largest size, in 10²¹ V/m², and η its asymmetry. C_Q is the size of eQVzz/h, for ⁶³Cu, which has spin 3/2 and Q = −220 mb (Stone, IAEA, INDC(NDS)-0833, 2021). A site's number counts its element's sites in the structure's order. None is given as a value, since a gradient at Cu didn't settle.", "The gradient at Cu1 didn't settle, since its Vzz of about −0.17 changes by 0.13 on a coarser mesh of k-points.", "At Cu2, Vzz = −0.25 at 89° to its shortest bond (to Cu) and η = 0.21, so ⁶³Cu has C_Q = 1.33 MHz and its NQR line at 0.670 MHz. A coarser mesh of k-points changes it by 14%.", "The gradient at Cu3 didn't settle, since its Vzz of about +0.13 changes by 0.08 on a coarser mesh of k-points.", "The gradient at Cu4 didn't settle, since its Vzz of about −0.17 changes by 0.07 on a coarser mesh of k-points.", "By Löwdin's projections, Cu2's d orbitals hold 9.82 electrons, and dxy + dx²−y² − (dxz + dyz)/2 − dz² is 0.00, with z along the axis of Vzz. These counts move charge from anions to cations, so they compare only between sites with like neighbours, and to about 0.03 electron. A positive imbalance makes Vzz more positive, but uneven p orbitals, which aren't counted, often outweigh it.", "Vzz at other sites: Ag −1.20.", "At another element's site that isn't called unsure, a coarser mesh of k-points may change the gradient by up to a quarter, or by 0.04 × 10²¹ V/m² where it is small.", "The remaining notes are on the crystal's structure and ground state.", "Another structure of this formula, one from OQMD in space group Pmmm, lies 7 meV per atom below the crystal."]}, "run_times": {"this_property": ["r²SCAN single point with electric field gradients, 2 runs (8 atoms): 30 s (1,920 k-points) and 64 s (4,320 k-points) on 16 vCPUs (AMD EPYC).", "r²SCAN single point (8 atoms, 960 k-points): 21 s on 16 vCPUs (AMD EPYC).", "Together these used 31 vCPU-minutes."]}}